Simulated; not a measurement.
{"formula": "GdNi", "space_group": "Cmcm", "property": "relaxed structure and ground state", "method": {"name": "LDA", "program": "dft", "in_general": "The crystal is relaxed with density functional theory in a plane-wave PAW code, using LDA, the local density approximation, with spin. DFT starts from a learned potential's guess (PET-MAD or PET-OMat) where that lies near the starting structure, and from the starting structure too where the guess goes far. A few collinear magnetic orders are tried wherever a moment survives, and the relaxation keeps the starting symmetry unless such an order lowers it. All this is at 0 K, for perfectly ordered crystals, without zero-point energy, spin–orbit coupling, a Hubbard U or long-range dispersion forces.", "caveats": ["Its PAW files were made for PBE, and in tests two programs' LDA formation energies typically differed by 0.01 eV per atom, and by 0.02 in oxides."]}, "values": {"volume_Å3_per_atom": 18.66, "density_g_per_cm3": 9.61, "formation_energy_eV_per_atom": -0.411, "band_gap_eV": 0.0, "magnetic_order": "antiferromagnetic", "net_spin_moment_μB_per_formula_unit": 0.0, "largest_atomic_spin_moment_μB": 6.93}, "structure": {"cell": {"a": 3.62, "b": 9.982, "c": 4.13}, "sites": [["Gd", "4c", 0, 0.1388, 0.25], ["Ni", "4c", 0, 0.4259, 0.25]], "relaxed_in": "LDA", "starting_structure": "a measured one from the Crystallography Open Database", "before_relaxation": {"space_group": "Cmcm", "cell": {"a": 3.778, "b": 10.365, "c": 4.221}, "sites": [["Gd", "4c", 0, 0.14, 0.25], ["Ni", "4c", 0, 0.428, 0.25]]}}, "measured": ["Measured at an unlisted temperature: a = 3.778 Å, b = 10.365 Å and c = 4.221 Å (Blanco et al., Journal of Physics: Condensed Matter 4, 8233, 1992; COD 1539780). The relaxed volume is 9.7% smaller. In the measured cell, the relaxed fractional coordinates put every atom within 0.03 Å of its measured place."], "notes_on_the_results": {"notes": ["Relaxed GdNi: space group Cmcm, 4 atoms in the primitive cell, 18.66 Å³ per atom, 9.61 g/cm³", "Neighbours: Gd has 7 Ni (2 at 2.79, 4 at 2.82 and 1 at 2.87 Å) and 8 Gd (2 at 3.46, 4 at 3.53 and 2 at 3.62 Å). Ni has 2 Ni at 2.54 Å and 7 Gd (2 at 2.79, 4 at 2.82 and 1 at 2.87 Å).", "Formation energy: −0.411 eV per atom, from hcp Gd (space group P6_3/mmc, antiferromagnetic in LDA, unlike the real metal) and ferromagnetic fcc Ni (space group Fm-3m).", "Magnetism: antiferromagnetic, with no net moment. Spins are opposed in all of the Gd–Gd pairs at 3.46 Å and in half at 3.53 Å. The spins form (110) layers 0.9 to 2.5 Å apart, two up and two down. The moments within atomic spheres, whose radii are about 0.4 of each atom's shortest bond and so grow with it, are Gd ±6.93 μB.", "This is the lowest state found from nine collinear starts. On the structure relaxed from parallel spins, rougher runs with fewer k-points give the states these energies in meV per Gd, by the share of Gd–Gd pairs that are opposed: this order (all at 3.46 Å, half at 3.53 Å and all at 3.62 Å), −5.4; half at 3.46 Å, half at 3.53 Å and all at 3.62 Å, −2.5; parallel, 0; half at 3.46 Å, half at 3.53 Å and none at 3.62 Å, +0.3. With the full k-points, and relaxed only where that promised a gain, this state lies 5.0 meV per Gd below parallel spins. This order promised next to none, so its structure is the one to which the parallel start relaxed. The list leaves out further states, from +0.7 up.", "Band gap (LDA): none, so it is a metal. The density of states at the Fermi level, averaged over about 0.1 eV, is 0.71 per eV per atom."]}, "run_times": {"this_calculation": ["LDA single point, 13 runs (spin-polarised): from 7 s (4 atoms, 120 k-points) to 39 s (8 atoms, 320 k-points, light settings) on 4 vCPUs, summing to 3.5 min.", "LDA single point, 2 runs (8 atoms, spin-polarised): 10 s (270 k-points, light settings) and 28 s (1,440 k-points) on 16 vCPUs.", "LDA relaxation (4 atoms, 480 k-points, spin-polarised, 7 steps): 21 s on 4 vCPUs (Intel Xeon).", "LDA relaxation, 2 runs (4 atoms, spin-polarised): 20 s (3,024 k-points, 7 steps) and 27 s (2,880 k-points, 6 steps) on 16 vCPUs.", "LDA single point with band energies (8 atoms, 1,440 k-points, bands at 420 k-points, spin-polarised): 2.6 min on 16 vCPUs (AMD EPYC).", "Together these used 79 vCPU-minutes."]}}